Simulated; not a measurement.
{"formula": "Bi2CdS4", "space_group": "C2/m", "property": "an insulator's gap by GW with its levels iterated, and r²SCAN's screening held", "method": {"name": "evGW₀, starting from the crystal as relaxed in r²SCAN+rVV10", "program": "VASP 6.6.1; our DFT code", "as_run": ["evGW₀, by VASP on top of our DFT code's G₀W₀, on the structure that r²SCAN+rVV10 relaxed in our DFT code, without spin–orbit coupling or phonons. The levels in G are iterated, while the orbitals and the screening stay r²SCAN's."], "by_quantity": ["band gap, least direct gap: evGW₀"], "in_general": "The quasiparticle levels are put back into the Green's function until they reproduce themselves, while the orbitals and the screening stay r²SCAN's. That suits s and p semiconductors, and fails where r²SCAN's bands are poor. Spin–orbit coupling and phonons are left out. On nine simple solids it missed measured gaps, with phonons' effect removed, by 0.1 eV on average and 0.4 at worst. Our DFT code calculates the first step and VASP the further cycles. Our own scripts extrapolate the first step in plane waves and k-points, add the cycles' change, and interpolate onto denser bands."}, "notes": ["evGW₀, by VASP on top of our DFT code's G₀W₀, on the structure that r²SCAN+rVV10 relaxed in our DFT code, without spin–orbit coupling or phonons. The levels in G are iterated, while the orbitals and the screening stay r²SCAN's."], "values": {"band_gap_by_evGW₀_in_eV": 2.08, "least_direct_gap_by_evGW₀_in_eV": 2.24}, "structure": {"cell": {"a": 13.032, "b": 3.976, "c": 14.695, "beta": 116.31}, "sites": [["Bi", "4i", 0.2157, 0, 0.3683], ["Bi", "4i", 0.3485, 0, 0.1414], ["Cd", "2a", 0, 0, 0], ["Cd", "2c", 0, 0, 0.5], ["S", "4i", 0.0054, 0, 0.1762], ["S", "4i", 0.1761, 0, 0.6828], ["S", "4i", 0.3348, 0, 0.9573], ["S", "4i", 0.3933, 0, 0.5565]], "relaxed_in": "r²SCAN+rVV10", "starting_structure": "a calculated one from the Open Quantum Materials Database"}, "notes_on_the_results": {"notes": ["Band gap by evGW₀: 2.08 eV, indirect, from a point near k = (0.01, 0.19, 0.01) to a point near k = (0.67, 0, 0). The least direct gap is 2.24 eV, at a point near k = (0.72, 0, −0.06). Here k is in the reciprocal axes of the conventional cell.", "Between the two edge states r²SCAN gives a gap of 1.64 eV, one step of GW from it gives 2.02 and evGW₀ gives 2.08.", "One step keeps only the share Z of the correction, 0.76 at the top and 0.79 at the bottom, and iterating the levels restores part of the rest.", "Convergence: the first step is our DFT code's, extrapolated in its k-mesh and basis, with a remainder that is fitted to higher cutoffs in small cells. What the cycles add to it is VASP's, on 5 k-points with the screening cut off at 100 eV. The numerical error is about ±0.09 eV, its largest part from the first step's extrapolations.", "Spin–orbit coupling narrows r²SCAN's gap by 0.46 eV, which isn't included."], "on_the_method": {"caveats": ["The numerical error is about ±0.09 eV, its largest part from the first step's extrapolations."], "uncertainty_of_the_calculation": {"band gap": "0.09 eV"}}}, "run_times": {"this_calculation": ["Our DFT code, G₀W₀@r²SCAN quasiparticle energies with their ground state, 3 runs (14 atoms): from 18 s (4 k-points, 849 bands, 100 eV screening cutoff) to 29 s (4 k-points, 924 bands, 105 eV screening cutoff) on 4 vCPUs (AMD EPYC), summing to 68 s.", "Our DFT code, G₀W₀@r²SCAN quasiparticle energies with their ground state, 2 runs (14 atoms): 22 s (4 k-points, 1,733 bands, 165 eV screening cutoff) and 25 s (24 k-points, 849 bands, 100 eV screening cutoff) on 16 vCPUs (AMD EPYC).", "Our DFT code, G₀W₀@r²SCAN quasiparticle energies with their ground state (14 atoms, 4 k-points, 3,339 bands, 260 eV screening cutoff): 2.5 min on 60 vCPUs (AMD EPYC).", "Our DFT code, r²SCAN+rVV10 single point with band energies (14 atoms, 36 k-points, bands at 6 k-points): 6 s on 4 vCPUs (AMD EPYC).", "Our DFT code, r²SCAN single point (14 atoms, 36 k-points): 8 s on 4 vCPUs (AMD EPYC).", "Our DFT code, r²SCAN single point (14 atoms, 144 k-points): 6 s on 16 vCPUs (AMD EPYC).", "Our DFT code, r²SCAN single point with band energies, 2 runs (14 atoms, 36 k-points): 6 s (bands at 49 k-points) and 9 s (bands at 100 k-points) on 16 vCPUs (AMD EPYC).", "Our DFT code, r²SCAN single point with band energies, 2 runs (14 atoms, 36 k-points): 7 s (bands at 4 k-points) and 10 s (bands at 30 k-points) on 4 vCPUs (AMD EPYC).", "Our DFT code, r²SCAN+SOC single point with band energies (14 atoms, 36 k-points, with a search for the band edges over many further k-points): 13 s on 16 vCPUs (AMD EPYC)."]}}